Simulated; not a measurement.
{"formula": "Hf2IrCu", "space_group": "Fm-3m", "property": "relaxed structure and formation energy", "method": {"name": "r²SCAN", "program": "our DFT code", "known_error": "On alloys and other crystals with few anions or none in our tests, it missed measured formation enthalpies by 0.05 eV per atom and volumes by 1.5% on average. Its competing phases and elements may have used any of our builds. Put on one zero, their energies agreed within 0.13 meV per atom in nine of ten, but about one magnetic run in fifty ended in another state."}, "notes": ["A learned potential took the relaxation's first steps, and DFT finished it. No distortion of lower symmetry was looked for, except any that an order of spins or orbitals brings, so the crystal may be unstable against one.", "The values with spin–orbit coupling rest on a further run, with no atom moved. All the others leave it out. In our tests on six compounds, our DFT code and VASP differed by 0.01 eV per atom on average in the coupling's effect on the formation energy.", "The hull is built from a list of measured and predicted phases of these elements, in the same method. Most of those were relaxed by a learned potential and then loosely by DFT, which in a few left the potential's cell as it was.", "In our tests the cohesive energies of 22 transition metals missed by 0.4 eV per atom on average, and a compound carries its elements' errors in proportion.", "The states at the Fermi level are averaged over about 0.1 eV.", "The formation energy is relative to hcp Hf, fcc Ir and fcc Cu.", "The relaxed crystal is itself among the listed phases, one from the Materials Project."], "structure": {"cell": {"a": 6.497}, "sites": [["Hf", "8c", 0.25, 0.25, 0.25], ["Ir", "4a", 0, 0, 0], ["Cu", "4b", 0.5, 0.5, 0.5]], "relaxed_in": "r²SCAN", "before_relaxation": {"source": "a calculated one from the Materials Project", "space_group": "Fm-3m", "cell": {"a": 6.527}, "sites": [["Hf", "8c", 0.25, 0.25, 0.25], ["Ir", "4a", 0, 0, 0], ["Cu", "4b", 0.5, 0.5, 0.5]]}}, "values": {"formation_energy_eV_per_atom": -0.601, "energy_above_hull_meV_per_atom": 61, "cohesive_energy_eV_per_atom": 6.54, "band_gap_eV": 0.0, "states_at_fermi_level_per_eV_per_atom": 0.65, "unenhanced_sommerfeld_coefficient_mJ_per_K2_per_mol_of_atoms": 1.54, "density_g_per_cm3": 14.84, "volume_Å3_per_atom": 17.14, "magnetic_order": "none", "formation_energy_with_spin_orbit_eV_per_atom": -0.613, "band_gap_with_spin_orbit_eV": 0.0, "states_at_fermi_level_with_spin_orbit_per_eV_per_atom": 0.65, "dimensions_of_bonding": 3, "is_polar": false, "nearest_neighbours_Å": {"Hf–Cu": 2.81, "Hf–Ir": 2.81}, "neighbours": {"Hf": "4 Cu at 2.81 Å, 4 Ir at 2.81 Å and 6 Hf at 3.25 Å", "Ir": "8 Hf at 2.81 Å and 6 Cu at 3.25 Å", "Cu": "8 Hf at 2.81 Å and 6 Ir at 3.25 Å"}, "lowest_mixture_of_other_formulas": [{"formula": "Hf2Ir", "space_group": "Pnma", "share_of_atoms": 0.417, "formation_energy_eV_per_atom": -0.812, "structure_is_from": "OQMD"}, {"formula": "Hf3Ir2Cu", "space_group": "P2_1/m", "share_of_atoms": 0.333, "formation_energy_eV_per_atom": -0.786, "structure_is_from": "our own calculations"}, {"formula": "Hf2Cu7", "space_group": "C2/m", "share_of_atoms": 0.25, "formation_energy_eV_per_atom": -0.168, "structure_is_by_analogy": true}], "energy_above_that_mixture_meV_per_atom": 42}, "notes_on_the_results": {"notes": ["The crystal lies 61 meV per atom above another structure of this formula, one built by analogy with a form of Hf₂IrGa, in space group P2_1/m. That structure has a formation energy of −0.662 eV per atom and 17.5 Å³ per atom, and is listed with 8 atoms in its primitive cell. On its own mesh of k-points, that structure's gap is zero in r²SCAN.", "No lower state came from starting with parallel or opposed spins."]}, "run_times": {"relaxation_and_ground_state": ["The learned potential PET-MAD, first guess at the structure, which DFT may not use (4 atoms): 11 s on 4 vCPUs (AMD EPYC).", "Our DFT code, r²SCAN single point, 10 runs: from 5 s (4 atoms, 5×5×5 k-mesh, spin-polarised) to 24 s (8 atoms, 256 k-points, spin-polarised, light settings) on 4 vCPUs, summing to 2.1 min.", "Our DFT code, r²SCAN relaxation, 2 runs (4 atoms): 7 s (8×8×8 k-mesh, 5 steps) and 19 s (15×15×15 k-mesh, 4 steps) on 4 vCPUs (Intel Xeon).", "Our DFT code, r²SCAN single point with band energies (4 atoms, 9×9×9 k-mesh, bands at 108 k-points): 8 s on 4 vCPUs (AMD EPYC).", "Our DFT code, r²SCAN single point with density of states (4 atoms, 2,000 k-points): 11 s on 4 vCPUs (AMD EPYC).", "Our DFT code, r²SCAN+SOC single point with density of states (4 atoms, 2,000 k-points): 11 s on 16 vCPUs (AMD EPYC).", "Together these used 15 vCPU-minutes."]}}